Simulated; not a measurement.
{"formula": "RbK3(SO4)2", "space_group": "P-3m1", "property": "refractive index and optical absorption", "method": {"name": "r²SCAN by independent particles, moved to HSE06's gap, without excitons, local fields, phonons or spin–orbit coupling", "program": "dft", "known_error": "In our tests on 54 crystals with direct gaps over 1.2 eV, it missed the refractive index measured below the gap by 3% on average, while Abbe numbers were about a quarter too high, and absorption near the edge was often only half the measured."}, "notes": ["The onsets share the error of HSE06's gap. In our tests on 19 crystals other than halides to which it gave over 6 eV, HSE06 missed the measured gap, mostly an edge of absorption, by 0.65 eV on average, and was usually too narrow.", "The remaining notes are on the crystal's structure and ground state.", "The gap in r²SCAN is typically 20 to 30% too narrow, by our tests."], "values": {"refractive_index_at_long_wavelengths": 1.51, "electronic_permittivity": 2.27, "refractive_index_at_589_nm": 1.52, "refractive_index_at_589_nm_by_polarisation": {"across c": 1.51, "along c": 1.52}, "birefringence_at_long_wavelengths": 0.011, "birefringence_at_589_nm": 0.011, "abbe_number": 81, "onset_of_direct_absorption_at_1_per_μm_eV": 8.05, "onset_above_band_gap_eV": 1.85, "onset_of_direct_absorption_at_10_per_μm_eV": 8.69, "direct_absorption_at_589_nm_per_μm": 0, "efficiency_of_an_ideal_solar_cell_0.5_μm_thick_by_direct_absorption_percent": 0.0}, "structure": {"cell": {"a": 5.783, "c": 8.406}, "sites": [["Rb", "1a", 0, 0, 0], ["K", "1b", 0, 0, 0.5], ["K", "2d", "1/3", "2/3", 0.2298], ["S", "2d", "1/3", "2/3", 0.7041], ["O", "2d", "1/3", "2/3", 0.5294], ["O", "6i", 0.1936, 0.8064, 0.765]], "relaxed_in": "r²SCAN", "starting_structure": "a calculated one, made by putting other elements into a structure from the Materials Project or the Crystallography Open Database and relaxing it with the learned potential PET-OMat"}, "ground_state": {"method": "r²SCAN", "program": "dft", "energy_above_hull_meV_per_atom": 49, "magnetic_order": "none"}, "notes_on_the_results": {"notes": ["Every transition is moved up by 1.06 eV, which makes the least direct gap 6.20 eV, as in HSE06. That is also its band gap.", "The transition across r²SCAN's least direct gap, at Γ, is weak: its Kane energy 2|p|²/m is 0.04 eV, as a mean over polarisations (0.05 across c and 0.00 along c). That is summed over the 2 transitions within about 0.03 eV of the lowest. The first transition at that point whose mean Kane energy is 1 eV or more lies 1.85 eV higher.", "Direct absorption that is under 1 per μm, but can still matter in a thick piece, begins at the least direct gap of 6.20 eV.", "Some polarisation reaches 1 per μm at 7.26 eV, and each has done so by 8.06 eV. But they don't all reach it at once until 8.22 eV. By axis, it is first reached at 8.05 eV across c and 7.26 eV along c.", "Up to 13 eV, the mean ε₂, smoothed by 0.1 eV, has peaks of 2.8 at 10.3 eV and 2.4 at 12.2 eV."]}, "run_times": {"this_property": ["HSE06 single point with band energies (14 atoms, 36 k-points, bands at 3 k-points): 30 s on 16 vCPUs (Intel Xeon).", "r²SCAN single point with independent-particle optics (14 atoms, 100 k-points, 97 bands, k·p interpolation between the k-points): 42 s on 4 vCPUs (Intel Xeon).", "r²SCAN single point with independent-particle optics (14 atoms, 100 k-points, 1 k-point for the optics, 30 empty bands): 17 s on 4 vCPUs (Intel Xeon).", "Together these used 12 vCPU-minutes."]}}